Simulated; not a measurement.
{"formula": "Sr5In2Bi", "space_group": "I4/mcm", "property": "Bader charges", "method": {"name": "r²SCAN, with Bader's analysis of the density", "program": "our DFT code", "known_error": "In our tests on over 100 crystals, our DFT code's and VASP's mean charges of an element differed by 0.01 e in the median, and by about 0.3 e at most, in perchlorates, where our DFT code's match a calculation with all the electrons."}, "notes": ["A Bader charge is not an oxidation state: in a salt it's usually smaller, and in an alloy it also counts how the atoms share the space.", "Our own script averages the atoms' charges, and gives any maximum of the density on a bond between two like atoms of a non-metal or metalloid to those atoms.", "The values leave out spin–orbit coupling."], "caution": "Some of these results are doubtful; see the notes after them.", "values": {"mean_charges_e": null}, "structure": {"cell": {"a": 8.888, "c": 15.68}, "sites": [["Sr", "4c", 0, 0, 0], ["Sr", "16l", 0.1735, 0.6735, 0.1422], ["In", "8h", 0.3834, 0.8834, 0], ["Bi", "4a", 0, 0, 0.25]], "relaxed_in": "r²SCAN", "starting_structure": "a calculated one from the Alexandria database"}, "ground_state": {"method": "r²SCAN", "program": "our DFT code", "energy_above_hull_meV_per_atom": 18, "magnetic_order": "ferromagnetic", "kind_of_order_is_decided_in_this_method": false}, "notes_on_the_results": {"notes": ["A run for this analysis departs from the ground state's: a moment differs by 0.31 μB. So one of the two isn't converged, or they are in different states. For that reason its figures, which follow, don't count as the crystal's values.", "Bader charges, in e, as each element's mean: Sr +1.24, In −1.98 and Bi −2.24.", "The atoms' regions have mean volumes, in Å³, of: Sr 25.6, In 55.9 and Bi 69.8.", "The remaining notes are on the crystal's structure and ground state.", "The magnetic order is undecided, since the lowest states are too close to rank with confidence. DFT often gives a metal weak moments that the real one lacks, so this one's may not be real."]}, "run_times": {"this_property": ["Our DFT code, r²SCAN single point with Bader charges (16 atoms, 144 k-points, spin-polarised): 84 s on 16 vCPUs (AMD EPYC)."]}}